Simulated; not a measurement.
{"formula": "Ba3ZnNb2O9", "space_group": "P-3m1", "property": "point defect", "of": {"defect": "Al on Zn's site"}, "method": {"name": "HSE06 supercell at one k-point, with the atoms held where r²SCAN left them after a search in PBEsol, and corrected for its size", "program": "VASP 6.6.1, with our DFT code for the band gap and the permittivities, and pydefect 0.10.1 for the correction"}, "notes": ["Charges from +1 to −1 were calculated, in a supercell of 90 atoms whose images lie 10.0 Å apart. There, at one mean-value k-point, away from Γ, VASP relaxed ten defect structures with PBEsol, and then, with r²SCAN, the best at each charge that the defect held. A relaxation stops, often at its first step in the second functional, once it is predicted to gain under 4 meV more in the first or 8 meV in the second, and that gain is counted. One that runs out of steps may have up to 50 meV left. The size correction (after Kumagai and Oba) uses a static permittivity of 36 to 60 by axis.", "Only the nearest neighbours are listed, so longer bonds may be left out.", "In such a compound of Nb, HSE06's gap may be too wide as well as too narrow, and the levels' depths err with it.", "The remaining notes are on the crystal's structure and ground state.", "In a wide-gap oxide of Ti, V, Nb, Ta, Mo or W, the gap in r²SCAN is typically 0 to 15% below the measured edge of absorption, by our tests."], "caution": "Some of these results are doubtful; see the notes after them.", "structure": {"cell": {"a": 5.789, "c": 7.11}, "sites": [["Ba", "1a", 0, 0, 0], ["Ba", "2d", "1/3", "2/3", 0.3352], ["Zn", "1b", 0, 0, 0.5], ["Nb", "2d", "1/3", "2/3", 0.8227], ["O", "3e", 0.5, 0, 0], ["O", "6i", 0.1722, 0.8278, 0.6757]], "relaxed_in": "r²SCAN", "starting_structure": "a calculated one from the Materials Project"}, "values": {"host_band_gap_eV": 4.35, "stable_charges": [1, 0], "further_charges_may_be_stable": true, "transition_levels": [{"charges": "+1/0", "above_valence_band_eV": null, "below_conduction_band_eV": null}]}, "ground_state": {"method": "r²SCAN", "program": "our DFT code", "energy_above_hull_meV_per_atom": 0, "magnetic_order": "none"}, "notes_on_the_results": {"notes": ["VASP then ran HSE06 on two of the defect's structures and on the perfect cell, with the atoms held. Those are the states that were stable in r²SCAN or might become so, and the hybrid hasn't tested any other charge. The valence-band top is the perfect cell's highest level, moved by r²SCAN's step from its k-point to the true top, and the gap of 4.4 eV is HSE06's by our DFT code.", "A carrier is widely spread in the hybrid. In so small a cell its exchange with itself and the size correction then make its level too deep, so that isn't settled.", "As the Fermi level rises through the gap, the defect's charge goes from +1 to 0. (+1/0) isn't settled, and came out 4.11 eV above the valence-band top and 0.24 eV below the conduction-band bottom. No negative state was found to be stable in the gap (but no starting structure put a second electron into the first one's distortion).", "Counting from the valence-band top, the study from r²SCAN's energies, in the same gap, has (+1/0) at 4.08 eV. That study's energy at a charge of 0 isn't plain r²SCAN's, whose self-interaction tends to spread a carrier. The trapped electron's energy is taken from its orbital, as calculated in the same structure without that carrier. Not all of that study's levels are settled.", "At a charge of +1, it has 6 O at 1.98 to 2.00 Å, where Zn had 6 O at 2.13 Å. At a charge of 0, with one unpaired electron and 49% of the atoms' spin on one Nb, it has 6 O at 1.92 to 2.01 Å, where Zn had 6 O at 2.13 Å.", "At a charge of 0 a carrier has a wide orbital, which in so small a cell gains up to 0.11 eV too much by exchange with itself, so it may be bound that much less.", "At a charge of −1 the extra electrons spread widely from each of the search's usual starting structures that settled in PBEsol, whose conduction band lies too low. So four distorted starting structures were relaxed again at a k-point where that band lies 0.12 eV higher. None gave a settled structure with those electrons localised in the gap. A DX centre isn't ruled out."], "on_the_method": {"known_error": "Twenty donors' levels were 0.13 eV from measured ones on average, but the eight deeper than 0.1 eV were 0.3 off and the worst 1.2."}}, "run_times": {"this_property": ["Our DFT code, r²SCAN single point (15 atoms, 4×4×4 k-mesh): 7 s on 4 vCPUs (AMD EPYC).", "Our DFT code, HSE06 single point with band energies (15 atoms, 36 k-points, bands at 2 k-points): 39 s on 16 vCPUs (AMD EPYC).", "Our DFT code, r²SCAN single point with band energies (15 atoms, 100 k-points, bands at 4 k-points): 12 s on 4 vCPUs (AMD EPYC).", "Our DFT code, r²SCAN DFPT Γ-point phonons, permittivity and Born charges with their ground state (15 atoms, 4×4×4 k-mesh, further k-points of its own for the field's response): 24 s on 16 vCPUs (AMD EPYC).", "pydefect, finite-size charge corrections, 13 runs: 2 to 4 s each on 4 vCPUs, summing to 34 s.", "Its runs, timed or not, include those on the perfect crystal, and the semilocal search for the defect's structures."]}}